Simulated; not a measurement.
{"formula": "Li2PbSnBr6", "space_group": "R3", "property": "Mössbauer parameters", "of": {"nucleus": "119Sn"}, "method": {"name": "r²SCAN+rVV10", "program": "dft", "known_error": "In our tests its isomer shifts missed 27 measured ones by 0.12 mm/s on average, and its splittings were typically a quarter off, and too large for tin(II)."}, "notes": ["The parameters are for atoms at rest. Velocities are for the γ ray of 23.87 keV. The splitting has the sign of eQVzz, for the excited level's tabulated quadrupole moment Q of −132 mb (Stone, IAEA, INDC(NDS)-0833, 2021).", "The isomer shift is against CaSnO₃ or SnO₂, from the density at the nucleus by a straight line that is fitted to the measured shifts of 27 sites. How well it ranks similar crystals hasn't been tested.", "Spin–orbit coupling is left out, which can move the gradients at and beside Pb and Sn. In our tests it moved some heavy elements' by next to nothing, and Bi's in Bi₂Se₃ by over half.", "The remaining notes are on the crystal's structure and ground state.", "Without spin–orbit coupling, the gap in r²SCAN+rVV10 of a halide of Tl or Pb is typically about 10% too narrow.", "With spin–orbit coupling a gap in r²SCAN+rVV10 is usually too narrow, so it needn't be nearer the real one than the gap without."], "structure": {"cell": {"a": 7.255, "c": 18.781}, "sites": [["Li", "3a", 0, 0, 0], ["Li", "3a", 0, 0, 0.4942], ["Pb", "3a", 0, 0, 0.1965], ["Sn", "3a", 0, 0, 0.6925], ["Br", "9b", 0.0063, 0.398, 0.7566], ["Br", "9b", 0.0093, 0.6067, 0.258]], "relaxed_in": "r²SCAN+rVV10", "starting_structure": "a calculated one from the Alexandria database"}, "values": {"sites": {"Sn": {"isomer_shift_mm_per_s": 4.1, "quadrupole_splitting_mm_per_s": 0.26, "Vzz_1e21_V_per_m2": -3.15, "asymmetry": 0, "Vzz_axis": "along c"}}}, "ground_state": {"method": "r²SCAN+rVV10", "program": "dft", "energy_above_hull_meV_per_atom": 28, "magnetic_order": "none"}, "notes_on_the_results": {"notes": ["By Löwdin's projections, Sn's valence shell holds 1.94 s and 1.44 p electrons, of which the p orbital along the axis of Vzz holds 0.50 electrons, and the two across it 0.47 each on average. These counts move charge from anions to cations, so they compare only between sites with like neighbours, and to about 0.03 electron. In our tests an imbalance of under 0.2 electron followed the gradient poorly. In a few test crystals an s electron was worth about +3.6 mm/s of shift, and a p electron −0.4."]}, "run_times": {"this_property": ["r²SCAN+rVV10 single point with electric field gradients (10 atoms, 5×5×5 k-mesh): 32 s on 4 vCPUs (Intel Xeon).", "r²SCAN+rVV10 single point (10 atoms, 5×5×5 k-mesh): 38 s on 4 vCPUs (Intel Xeon).", "Together these used 4.7 vCPU-minutes."]}}